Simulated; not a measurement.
{"material": "Na in Ag", "family": "solutes and stacking faults in silver and gold", "design": {"metal": "Ag", "solute": "Na"}, "subject": "A solute's effect on the intrinsic stacking fault of an fcc metal", "method": "The DFT code: r²SCAN with PAW at 420 eV and Gaussian smearing of 0.2 eV, extrapolated to none. Periodic stacks of six close-packed layers of four atoms, with and without an intrinsic fault, have their atoms relaxed in a fixed cell, on a mesh of 15×15×5 k-points, or 17×17×6 in Cu. A solute's volume comes from the stress in a cube of 108 atoms, which the learned potential PET-OMat relaxes first. It has 6×6×6 k-points, or 3×3×3 where a solute off centre leaves too little symmetry, which moved three solutes' volumes by 0.3 to 0.8 Å³. Solutes from Ti to Co, Nb to Ru and Ta to Os are given a starting spin. If PET-OMat finds that a rattle lowers any stack with the solute, all four start from its rattled minima. Those stacks, and the ones with spin in Ag or Au, have 11×11×4 k-points, or 13×13×5 in Cu.", "check_against_measurements": {"summary": "Six pure metals' faults were compared with the medians of electron microscopy's values (among them Cockayne 1971, Stobbs 1971, Jenkins 1972, Carter 1977, Mills 1989 and Balk 2001), and the ratio between two of them was about 30% off. Five solutes' slopes were 1.6 mJ/m² off for each at.%, against 2.7 for predicting no change: Sn in Ag (Ruff 1967), and in Cu, where ours were all steeper, Al (Carter 1977 and others), Mn (Phil. Mag. A 56, 161, 1987), Zn (Howie 1961) and Ge (J. Phys. Soc. Japan 18 Suppl. II, 118, 1963), the last two being single alloys of 8 to 10 at.% that we set against other studies' pure Cu. A sixth, Mg in Al (Kritzinger 1967), whose measured change is within its own error, was missed by 36. Those slopes took the pure metal as the zero. After tests in thicker stacks the third layer replaced it, and the same five are then 0.95 mJ/m² off, which is no fresh test. Differences between solutes were tested only within Cu, while nothing checks a solute in Au or the added volume.", "properties": {"slope of the stacking-fault energy": {"bar": "missed, with an error of 1.6 mJ/m² on five solutes in Cu and Ag, which is just at the bar and beats the 2.7 of predicting no change, though counting an imprecise measurement in Al would make both about 15, and the slope's zero has since been changed", "least_change_taken_as_resolved": "2.4 mJ/m² per at.%"}}}, "limits": "All is at 0 K. The solute takes the place of a metal atom and lies at random, so it doesn't gather at the fault, and whether it would dissolve or precipitate isn't tested. Each solute has six images of itself two bond lengths away in its layer, with their spins parallel. The third layer is the slope's zero, which leaves out whatever the solute does from afar, as by swelling the lattice. For six solutes in Cu, five of them picked since their third layer lay far from the pure metal's value, stacks of twelve layers gave slopes within 1.0 mJ/m² of these with their own farthest layer as the zero, and within 2.6 with the pure metal as the zero. All four slopes that were checked in Cu were 0.4 to 1.2 mJ/m² too negative, so the sign of a slope smaller than that is unsure. A solute with spin starts from one state in each cell, and no lower one is sought. In the DFT code, another start lowered the unrelaxed stack with the solute beside the fault by 0.04 to 0.06 eV for Ti in Ag, by 0.02 for V in Au, and by under 0.01 for six other pairs. There 0.01 eV is 0.4 mJ/m² in the slope, so the sign of Ti's in Ag is unsure.", "values": [{"property": "volume that one dissolved atom adds", "value": 3.806, "unit": "Å³"}, {"property": "stacking-fault energy of the pure metal", "value": 18.212, "unit": "mJ/m²"}, {"property": "slope of the stacking-fault energy", "value": -0.945, "unit": "mJ/m² per at.%"}], "report": "Ag is fcc here, with a = 4.105 Å and a bulk modulus of 102 GPa.\nIn the grain, Na (in place of one Ag, 12 neighbours at 2.94 Å and the next at 4.09) changes the volume by +3.81 Å³, or +22% of one Ag atom's. The learned potential PET-OMat relaxed that cell, and r²SCAN's forces on it were too small to ask for a further step.\nAt 0 K, the intrinsic stacking fault of pure Ag costs 18.2 mJ/m². With Na as a quarter of the first, second or third layer from the fault, it costs 10.5, 16.4 or 19.4. In so thin a stack the solute's images can shift all three alike, so the third is taken as the zero. A random solution has the first two's differences from it on both sides of the fault, so each at.% changes the fault's energy by -0.94 mJ/m².", "cells": [{"cell": "clean grain", "dft_version": "0.2.0", "k_mesh": [6, 6, 6], "energy_eV": -821225.5032094361, "stress_GPa": [[0.0319, -0.0, 0.0], [-0.0, 0.0319, -0.0], [0.0, -0.0, 0.0319]], "total_site_moment_bohr_magnetons": 0.0, "start_made_by": "the ideal lattice", "start_angstrom": {"symbols": ["Ag", "Ag", "Ag", "Ag", "Ag", "Ag", "Ag", "Ag", "Ag", "Ag", "Ag", "Ag", "Ag", "Ag", "Ag", "Ag", "Ag", "Ag", "Ag", "Ag", "Ag", "Ag", "Ag", "Ag", "Ag", "Ag", "Ag", "Ag", "Ag", "Ag", "Ag", "Ag", "Ag", "Ag", "Ag", "Ag", "Ag", "Ag", "Ag", "Ag", "Ag", "Ag", "Ag", "Ag", "Ag", "Ag", "Ag", "Ag", "Ag", "Ag", "Ag", "Ag", "Ag", "Ag", "Ag", "Ag", "Ag", "Ag", "Ag", "Ag", "Ag", "Ag", "Ag", "Ag", "Ag", "Ag", "Ag", "Ag", "Ag", "Ag", "Ag", "Ag", "Ag", "Ag", "Ag", "Ag", "Ag", "Ag", "Ag", "Ag", "Ag", "Ag", "Ag", "Ag", "Ag", "Ag", "Ag", "Ag", "Ag", "Ag", "Ag", "Ag", "Ag", "Ag", "Ag", "Ag", "Ag", "Ag", "Ag", "Ag", "Ag", "Ag", "Ag", "Ag", "Ag", "Ag", "Ag", "Ag"], "cell": [[12.3144, 0.0, 0.0], [0.0, 12.3144, 0.0], [0.0, 0.0, 12.3144]], "positions": [[0.0, 0.0, 0.0], [0.0, 2.0524, 2.0524], [2.0524, 0.0, 2.0524], [2.0524, 2.0524, 0.0], [0.0, 0.0, 4.1048], [0.0, 2.0524, 6.1572], [2.0524, 0.0, 6.1572], [2.0524, 2.0524, 4.1048], [0.0, 0.0, 8.2096], [0.0, 2.0524, 10.262], [2.0524, 0.0, 10.262], [2.0524, 2.0524, 8.2096], [0.0, 4.1048, 0.0], [0.0, 6.1572, 2.0524], [2.0524, 4.1048, 2.0524], [2.0524, 6.1572, 0.0], [0.0, 4.1048, 4.1048], [0.0, 6.1572, 6.1572], [2.0524, 4.1048, 6.1572], [2.0524, 6.1572, 4.1048], [0.0, 4.1048, 8.2096], [0.0, 6.1572, 10.262], [2.0524, 4.1048, 10.262], [2.0524, 6.1572, 8.2096], [0.0, 8.2096, 0.0], [0.0, 10.262, 2.0524], [2.0524, 8.2096, 2.0524], [2.0524, 10.262, 0.0], [0.0, 8.2096, 4.1048], [0.0, 10.262, 6.1572], [2.0524, 8.2096, 6.1572], [2.0524, 10.262, 4.1048], [0.0, 8.2096, 8.2096], [0.0, 10.262, 10.262], [2.0524, 8.2096, 10.262], [2.0524, 10.262, 8.2096], [4.1048, 0.0, 0.0], [4.1048, 2.0524, 2.0524], [6.1572, 0.0, 2.0524], [6.1572, 2.0524, 0.0], [4.1048, 0.0, 4.1048], [4.1048, 2.0524, 6.1572], [6.1572, 0.0, 6.1572], [6.1572, 2.0524, 4.1048], [4.1048, 0.0, 8.2096], [4.1048, 2.0524, 10.262], [6.1572, 0.0, 10.262], [6.1572, 2.0524, 8.2096], [4.1048, 4.1048, 0.0], [4.1048, 6.1572, 2.0524], [6.1572, 4.1048, 2.0524], [6.1572, 6.1572, 0.0], [4.1048, 4.1048, 4.1048], [4.1048, 6.1572, 6.1572], [6.1572, 4.1048, 6.1572], [6.1572, 6.1572, 4.1048], [4.1048, 4.1048, 8.2096], [4.1048, 6.1572, 10.262], [6.1572, 4.1048, 10.262], [6.1572, 6.1572, 8.2096], [4.1048, 8.2096, 0.0], [4.1048, 10.262, 2.0524], [6.1572, 8.2096, 2.0524], [6.1572, 10.262, 0.0], [4.1048, 8.2096, 4.1048], [4.1048, 10.262, 6.1572], [6.1572, 8.2096, 6.1572], [6.1572, 10.262, 4.1048], [4.1048, 8.2096, 8.2096], [4.1048, 10.262, 10.262], [6.1572, 8.2096, 10.262], [6.1572, 10.262, 8.2096], [8.2096, 0.0, 0.0], [8.2096, 2.0524, 2.0524], [10.262, 0.0, 2.0524], [10.262, 2.0524, 0.0], [8.2096, 0.0, 4.1048], [8.2096, 2.0524, 6.1572], [10.262, 0.0, 6.1572], [10.262, 2.0524, 4.1048], [8.2096, 0.0, 8.2096], [8.2096, 2.0524, 10.262], [10.262, 0.0, 10.262], [10.262, 2.0524, 8.2096], [8.2096, 4.1048, 0.0], [8.2096, 6.1572, 2.0524], [10.262, 4.1048, 2.0524], [10.262, 6.1572, 0.0], [8.2096, 4.1048, 4.1048], [8.2096, 6.1572, 6.1572], [10.262, 4.1048, 6.1572], [10.262, 6.1572, 4.1048], [8.2096, 4.1048, 8.2096], [8.2096, 6.1572, 10.262], [10.262, 4.1048, 10.262], [10.262, 6.1572, 8.2096], [8.2096, 8.2096, 0.0], [8.2096, 10.262, 2.0524], [10.262, 8.2096, 2.0524], [10.262, 10.262, 0.0], [8.2096, 8.2096, 4.1048], [8.2096, 10.262, 6.1572], [10.262, 8.2096, 6.1572], [10.262, 10.262, 4.1048], [8.2096, 8.2096, 8.2096], [8.2096, 10.262, 10.262], [10.262, 8.2096, 10.262], [10.262, 10.262, 8.2096]]}, "relaxed_by_dft_angstrom": {"symbols": ["Ag", "Ag", "Ag", "Ag", "Ag", "Ag", "Ag", "Ag", "Ag", "Ag", "Ag", "Ag", "Ag", "Ag", "Ag", "Ag", "Ag", "Ag", "Ag", "Ag", "Ag", "Ag", "Ag", "Ag", "Ag", "Ag", "Ag", "Ag", "Ag", "Ag", "Ag", "Ag", "Ag", "Ag", "Ag", "Ag", "Ag", "Ag", "Ag", "Ag", "Ag", "Ag", "Ag", "Ag", "Ag", "Ag", "Ag", "Ag", "Ag", "Ag", "Ag", "Ag", "Ag", "Ag", "Ag", "Ag", "Ag", "Ag", "Ag", "Ag", "Ag", "Ag", "Ag", "Ag", "Ag", "Ag", "Ag", "Ag", "Ag", "Ag", "Ag", "Ag", "Ag", "Ag", "Ag", "Ag", "Ag", "Ag", "Ag", "Ag", "Ag", "Ag", "Ag", "Ag", "Ag", "Ag", "Ag", "Ag", "Ag", "Ag", "Ag", "Ag", "Ag", "Ag", "Ag", "Ag", "Ag", "Ag", "Ag", "Ag", "Ag", "Ag", "Ag", "Ag", "Ag", "Ag", "Ag", "Ag"], "cell": [[12.3144, 0.0, 0.0], [0.0, 12.3144, 0.0], [0.0, 0.0, 12.3144]], "positions": [[0.0, 0.0, 0.0], [0.0, 2.0524, 2.0524], [2.0524, 0.0, 2.0524], [2.0524, 2.0524, 0.0], [0.0, 0.0, 4.1048], [0.0, 2.0524, 6.1572], [2.0524, 0.0, 6.1572], [2.0524, 2.0524, 4.1048], [0.0, 0.0, 8.2096], [0.0, 2.0524, 10.262], [2.0524, 0.0, 10.262], [2.0524, 2.0524, 8.2096], [0.0, 4.1048, 0.0], [0.0, 6.1572, 2.0524], [2.0524, 4.1048, 2.0524], [2.0524, 6.1572, 0.0], [0.0, 4.1048, 4.1048], [0.0, 6.1572, 6.1572], [2.0524, 4.1048, 6.1572], [2.0524, 6.1572, 4.1048], [0.0, 4.1048, 8.2096], [0.0, 6.1572, 10.262], [2.0524, 4.1048, 10.262], [2.0524, 6.1572, 8.2096], [0.0, 8.2096, 0.0], [0.0, 10.262, 2.0524], [2.0524, 8.2096, 2.0524], [2.0524, 10.262, 0.0], [0.0, 8.2096, 4.1048], [0.0, 10.262, 6.1572], [2.0524, 8.2096, 6.1572], [2.0524, 10.262, 4.1048], [0.0, 8.2096, 8.2096], [0.0, 10.262, 10.262], [2.0524, 8.2096, 10.262], [2.0524, 10.262, 8.2096], [4.1048, 0.0, 0.0], [4.1048, 2.0524, 2.0524], [6.1572, 0.0, 2.0524], [6.1572, 2.0524, 0.0], [4.1048, 0.0, 4.1048], [4.1048, 2.0524, 6.1572], [6.1572, 0.0, 6.1572], [6.1572, 2.0524, 4.1048], [4.1048, 0.0, 8.2096], [4.1048, 2.0524, 10.262], [6.1572, 0.0, 10.262], [6.1572, 2.0524, 8.2096], [4.1048, 4.1048, 0.0], [4.1048, 6.1572, 2.0524], [6.1572, 4.1048, 2.0524], [6.1572, 6.1572, 0.0], [4.1048, 4.1048, 4.1048], [4.1048, 6.1572, 6.1572], [6.1572, 4.1048, 6.1572], [6.1572, 6.1572, 4.1048], [4.1048, 4.1048, 8.2096], [4.1048, 6.1572, 10.262], [6.1572, 4.1048, 10.262], [6.1572, 6.1572, 8.2096], [4.1048, 8.2096, 0.0], [4.1048, 10.262, 2.0524], [6.1572, 8.2096, 2.0524], [6.1572, 10.262, 0.0], [4.1048, 8.2096, 4.1048], [4.1048, 10.262, 6.1572], [6.1572, 8.2096, 6.1572], [6.1572, 10.262, 4.1048], [4.1048, 8.2096, 8.2096], [4.1048, 10.262, 10.262], [6.1572, 8.2096, 10.262], [6.1572, 10.262, 8.2096], [8.2096, 0.0, 0.0], [8.2096, 2.0524, 2.0524], [10.262, 0.0, 2.0524], [10.262, 2.0524, 0.0], [8.2096, 0.0, 4.1048], [8.2096, 2.0524, 6.1572], [10.262, 0.0, 6.1572], [10.262, 2.0524, 4.1048], [8.2096, 0.0, 8.2096], [8.2096, 2.0524, 10.262], [10.262, 0.0, 10.262], [10.262, 2.0524, 8.2096], [8.2096, 4.1048, 0.0], [8.2096, 6.1572, 2.0524], [10.262, 4.1048, 2.0524], [10.262, 6.1572, 0.0], [8.2096, 4.1048, 4.1048], [8.2096, 6.1572, 6.1572], [10.262, 4.1048, 6.1572], [10.262, 6.1572, 4.1048], [8.2096, 4.1048, 8.2096], [8.2096, 6.1572, 10.262], [10.262, 4.1048, 10.262], [10.262, 6.1572, 8.2096], [8.2096, 8.2096, 0.0], [8.2096, 10.262, 2.0524], [10.262, 8.2096, 2.0524], [10.262, 10.262, 0.0], [8.2096, 8.2096, 4.1048], [8.2096, 10.262, 6.1572], [10.262, 8.2096, 6.1572], [10.262, 10.262, 4.1048], [8.2096, 8.2096, 8.2096], [8.2096, 10.262, 10.262], [10.262, 8.2096, 10.262], [10.262, 10.262, 8.2096]]}}, {"cell": "grain with one Na", "site": "in place of one Ag, 12 neighbours at 2.94 Å and the next at 4.09", "energy_from_the_grain_eV": 0.0, "k_mesh": [6, 6, 6], "energy_eV": -815110.0804206479, "stress_GPa": [[-0.1764, -0.0, -0.0], [-0.0, -0.1764, -0.0], [-0.0, -0.0, -0.1764]], "total_site_moment_bohr_magnetons": 0.0, "start_made_by": "relaxation in the learned potential PET-OMat", "start_angstrom": {"symbols": ["Na", "Ag", "Ag", "Ag", "Ag", "Ag", "Ag", "Ag", "Ag", "Ag", "Ag", "Ag", "Ag", "Ag", "Ag", "Ag", "Ag", "Ag", "Ag", "Ag", "Ag", "Ag", "Ag", "Ag", "Ag", "Ag", "Ag", "Ag", "Ag", "Ag", "Ag", "Ag", "Ag", "Ag", "Ag", "Ag", "Ag", "Ag", "Ag", "Ag", "Ag", "Ag", "Ag", "Ag", "Ag", "Ag", "Ag", "Ag", "Ag", "Ag", "Ag", "Ag", "Ag", "Ag", "Ag", "Ag", "Ag", "Ag", "Ag", "Ag", "Ag", "Ag", "Ag", "Ag", "Ag", "Ag", "Ag", "Ag", "Ag", "Ag", "Ag", "Ag", "Ag", "Ag", "Ag", "Ag", "Ag", "Ag", "Ag", "Ag", "Ag", "Ag", "Ag", "Ag", "Ag", "Ag", "Ag", "Ag", "Ag", "Ag", "Ag", "Ag", "Ag", "Ag", "Ag", "Ag", "Ag", "Ag", "Ag", "Ag", "Ag", "Ag", "Ag", "Ag", "Ag", "Ag", "Ag", "Ag"], "cell": [[12.3144, 0.0, 0.0], [0.0, 12.3144, 0.0], [0.0, 0.0, 12.3144]], "positions": [[0.001141, 0.002503, 0.005775], [0.001141, 2.08144, 2.084711], [2.080078, 0.002503, 2.084711], [2.080078, 2.08144, 0.005775], [0.001141, 0.002503, 4.093902], [0.001141, 2.050707, 6.162975], [2.049345, 0.002503, 6.162975], [2.056068, 2.05743, 4.11499], [0.001141, 0.002503, 8.232048], [0.001141, 2.08144, 10.241239], [2.080078, 0.002503, 10.241239], [2.056068, 2.05743, 8.21096], [0.001141, 4.09063, 0.005775], [0.001141, 6.159703, 2.053979], [2.056068, 4.111719, 2.060702], [2.049345, 6.159703, 0.005775], [0.001141, 4.121366, 4.124638], [0.001141, 6.159703, 6.162975], [2.056317, 4.107587, 6.162975], [2.056317, 6.159703, 4.110859], [0.001141, 4.121366, 8.201312], [0.001141, 6.159703, 10.271971], [2.056068, 4.111719, 10.265248], [2.056317, 6.159703, 8.215091], [0.001141, 8.228776, 0.005775], [0.001141, 10.237967, 2.084711], [2.056068, 8.207688, 2.060702], [2.080078, 10.237967, 0.005775], [0.001141, 8.19804, 4.124638], [0.001141, 10.268699, 6.162975], [2.056317, 8.211819, 6.162975], [2.056068, 10.261976, 4.11499], [0.001141, 8.19804, 8.201312], [0.001141, 10.237967, 10.241239], [2.056068, 8.207688, 10.265248], [2.056068, 10.261976, 8.21096], [4.089268, 0.002503, 0.005775], [4.110357, 2.05743, 2.060702], [6.158341, 0.002503, 2.053979], [6.158341, 2.050707, 0.005775], [4.120004, 0.002503, 4.124638], [4.106225, 2.057678, 6.162975], [6.158341, 0.002503, 6.162975], [6.158341, 2.057678, 4.110859], [4.120004, 0.002503, 8.201312], [4.110357, 2.05743, 10.265248], [6.158341, 0.002503, 10.271971], [6.158341, 2.057678, 8.215091], [4.120004, 4.121366, 0.005775], [4.106225, 6.159703, 2.06095], [6.158341, 4.107587, 2.06095], [6.158341, 6.159703, 0.005775], [4.10639, 4.107751, 4.111023], [4.106957, 6.159703, 6.162975], [6.158341, 4.108319, 6.162975], [6.158341, 6.159703, 4.111591], [4.10639, 4.107751, 8.214927], [4.106225, 6.159703, 10.265], [6.158341, 4.107587, 10.265], [6.158341, 6.159703, 8.214359], [4.120004, 8.19804, 0.005775], [4.110357, 10.261976, 2.060702], [6.158341, 8.211819, 2.06095], [6.158341, 10.268699, 0.005775], [4.10639, 8.211655, 4.111023], [4.106225, 10.261728, 6.162975], [6.158341, 8.211088, 6.162975], [6.158341, 10.261728, 4.110859], [4.10639, 8.211655, 8.214927], [4.110357, 10.261976, 10.265248], [6.158341, 8.211819, 10.265], [6.158341, 10.261728, 8.215091], [8.227415, 0.002503, 0.005775], [8.206326, 2.05743, 2.060702], [10.236605, 0.002503, 2.084711], [10.236605, 2.08144, 0.005775], [8.196678, 0.002503, 4.124638], [8.210457, 2.057678, 6.162975], [10.267338, 0.002503, 6.162975], [10.260614, 2.05743, 4.11499], [8.196678, 0.002503, 8.201312], [8.206326, 2.05743, 10.265248], [10.236605, 0.002503, 10.241239], [10.260614, 2.05743, 8.21096], [8.196678, 4.121366, 0.005775], [8.210457, 6.159703, 2.06095], [10.260614, 4.111719, 2.060702], [10.267338, 6.159703, 0.005775], [8.210293, 4.107751, 4.111023], [8.209726, 6.159703, 6.162975], [10.260366, 4.107587, 6.162975], [10.260366, 6.159703, 4.110859], [8.210293, 4.107751, 8.214927], [8.210457, 6.159703, 10.265], [10.260614, 4.111719, 10.265248], [10.260366, 6.159703, 8.215091], [8.196678, 8.19804, 0.005775], [8.206326, 10.261976, 2.060702], [10.260614, 8.207688, 2.060702], [10.236605, 10.237967, 0.005775], [8.210293, 8.211655, 4.111023], [8.210457, 10.261728, 6.162975], [10.260366, 8.211819, 6.162975], [10.260614, 10.261976, 4.11499], [8.210293, 8.211655, 8.214927], [8.206326, 10.261976, 10.265248], [10.260614, 8.207688, 10.265248], [10.260614, 10.261976, 8.21096]]}, "relaxed_by_dft_angstrom": {"symbols": ["Na", "Ag", "Ag", "Ag", "Ag", "Ag", "Ag", "Ag", "Ag", "Ag", "Ag", "Ag", "Ag", "Ag", "Ag", "Ag", "Ag", "Ag", "Ag", "Ag", "Ag", "Ag", "Ag", "Ag", "Ag", "Ag", "Ag", "Ag", "Ag", "Ag", "Ag", "Ag", "Ag", "Ag", "Ag", "Ag", "Ag", "Ag", "Ag", "Ag", "Ag", "Ag", "Ag", "Ag", "Ag", "Ag", "Ag", "Ag", "Ag", "Ag", "Ag", "Ag", "Ag", "Ag", "Ag", "Ag", "Ag", "Ag", "Ag", "Ag", "Ag", "Ag", "Ag", "Ag", "Ag", "Ag", "Ag", "Ag", "Ag", "Ag", "Ag", "Ag", "Ag", "Ag", "Ag", "Ag", "Ag", "Ag", "Ag", "Ag", "Ag", "Ag", "Ag", "Ag", "Ag", "Ag", "Ag", "Ag", "Ag", "Ag", "Ag", "Ag", "Ag", "Ag", "Ag", "Ag", "Ag", "Ag", "Ag", "Ag", "Ag", "Ag", "Ag", "Ag", "Ag", "Ag", "Ag", "Ag"], "cell": [[12.3144, 0.0, 0.0], [0.0, 12.3144, 0.0], [0.0, 0.0, 12.3144]], "positions": [[0.001141, 0.002503, 0.005775], [0.001141, 2.081439, 2.084711], [2.080078, 0.002503, 2.084711], [2.080078, 2.081439, 0.005775], [0.001141, 0.002503, 4.093902], [0.001141, 2.050707, 6.162975], [2.049345, 0.002503, 6.162975], [2.056068, 2.05743, 4.11499], [0.001141, 0.002503, 8.232048], [0.001141, 2.081439, 10.241239], [2.080078, 0.002503, 10.241239], [2.056068, 2.05743, 8.21096], [0.001141, 4.09063, 0.005775], [0.001141, 6.159703, 2.053979], [2.056068, 4.111718, 2.060702], [2.049345, 6.159703, 0.005775], [0.001141, 4.121366, 4.124638], [0.001141, 6.159703, 6.162975], [2.056316, 4.107587, 6.162975], [2.056316, 6.159703, 4.110859], [0.001141, 4.121366, 8.201312], [0.001141, 6.159703, 10.271971], [2.056068, 4.111718, 10.265248], [2.056316, 6.159703, 8.215091], [0.001141, 8.228776, 0.005775], [0.001141, 10.237967, 2.084711], [2.056068, 8.207688, 2.060702], [2.080078, 10.237967, 0.005775], [0.001141, 8.19804, 4.124638], [0.001141, 10.268699, 6.162975], [2.056316, 8.211819, 6.162975], [2.056068, 10.261976, 4.11499], [0.001141, 8.19804, 8.201312], [0.001141, 10.237967, 10.241239], [2.056068, 8.207688, 10.265248], [2.056068, 10.261976, 8.21096], [4.089268, 0.002503, 0.005775], [4.110357, 2.05743, 2.060702], [6.158341, 0.002503, 2.053979], [6.158341, 2.050707, 0.005775], [4.120004, 0.002503, 4.124638], [4.106225, 2.057678, 6.162975], [6.158341, 0.002503, 6.162975], [6.158341, 2.057678, 4.110859], [4.120004, 0.002503, 8.201312], [4.110357, 2.05743, 10.265248], [6.158341, 0.002503, 10.271971], [6.158341, 2.057678, 8.215091], [4.120004, 4.121366, 0.005775], [4.106225, 6.159703, 2.06095], [6.158341, 4.107587, 2.06095], [6.158341, 6.159703, 0.005775], [4.106389, 4.107751, 4.111023], [4.106957, 6.159703, 6.162975], [6.158341, 4.108319, 6.162975], [6.158341, 6.159703, 4.111591], [4.106389, 4.107751, 8.214927], [4.106225, 6.159703, 10.265], [6.158341, 4.107587, 10.265], [6.158341, 6.159703, 8.214359], [4.120004, 8.19804, 0.005775], [4.110357, 10.261976, 2.060702], [6.158341, 8.211819, 2.06095], [6.158341, 10.268699, 0.005775], [4.106389, 8.211655, 4.111023], [4.106225, 10.261728, 6.162975], [6.158341, 8.211087, 6.162975], [6.158341, 10.261728, 4.110859], [4.106389, 8.211655, 8.214927], [4.110357, 10.261976, 10.265248], [6.158341, 8.211819, 10.265], [6.158341, 10.261728, 8.215091], [8.227414, 0.002503, 0.005775], [8.206326, 2.05743, 2.060702], [10.236605, 0.002503, 2.084711], [10.236605, 2.081439, 0.005775], [8.196678, 0.002503, 4.124638], [8.210457, 2.057678, 6.162975], [10.267337, 0.002503, 6.162975], [10.260614, 2.05743, 4.11499], [8.196678, 0.002503, 8.201312], [8.206326, 2.05743, 10.265248], [10.236605, 0.002503, 10.241239], [10.260614, 2.05743, 8.21096], [8.196678, 4.121366, 0.005775], [8.210457, 6.159703, 2.06095], [10.260614, 4.111718, 2.060702], [10.267337, 6.159703, 0.005775], [8.210293, 4.107751, 4.111023], [8.209726, 6.159703, 6.162975], [10.260366, 4.107587, 6.162975], [10.260366, 6.159703, 4.110859], [8.210293, 4.107751, 8.214927], [8.210457, 6.159703, 10.265], [10.260614, 4.111718, 10.265248], [10.260366, 6.159703, 8.215091], [8.196678, 8.19804, 0.005775], [8.206326, 10.261976, 2.060702], [10.260614, 8.207688, 2.060702], [10.236605, 10.237967, 0.005775], [8.210293, 8.211655, 4.111023], [8.210457, 10.261728, 6.162975], [10.260366, 8.211819, 6.162975], [10.260614, 10.261976, 4.11499], [8.210293, 8.211655, 8.214927], [8.206326, 10.261976, 10.265248], [10.260614, 8.207688, 10.265248], [10.260614, 10.261976, 8.21096]]}}, {"cell": "close-packed stack, pure, with no fault", "dft_version": "0.2.0", "k_mesh": [15, 15, 5], "energy_eV": -182494.56517566176, "stress_GPa": [[0.1023, 0.0, 0.0], [0.0, 0.1023, 0.0], [0.0, 0.0, -0.0302]], "total_site_moment_bohr_magnetons": 0.0, "start_made_by": "the ideal lattice", "start_angstrom": {"symbols": ["Ag", "Ag", "Ag", "Ag", "Ag", "Ag", "Ag", "Ag", "Ag", "Ag", "Ag", "Ag", "Ag", "Ag", "Ag", "Ag", "Ag", "Ag", "Ag", "Ag", "Ag", "Ag", "Ag", "Ag"], "cell": [[5.805347, -0.0, 0.0], [2.902673, 5.027578, 0.0], [0.0, 0.0, 14.220137]], "positions": [[0.0, 0.0, 0.0], [1.451337, 2.513789, 0.0], [2.902673, -0.0, 0.0], [4.35401, 2.513789, 0.0], [1.451337, 0.83793, 2.370023], [2.902673, 3.351718, 2.370023], [4.35401, 0.83793, 2.370023], [5.805347, 3.351718, 2.370023], [2.902673, 1.675859, 4.740046], [4.35401, 4.189648, 4.740046], [5.805347, 1.675859, 4.740046], [7.256683, 4.189648, 4.740046], [4.35401, 2.513789, 7.110069], [2.902673, 0.0, 7.110069], [1.451337, 2.513789, 7.110069], [-0.0, 0.0, 7.110069], [5.805347, 3.351718, 9.480091], [4.35401, 0.83793, 9.480091], [2.902673, 3.351718, 9.480091], [1.451337, 0.83793, 9.480091], [7.256683, 4.189648, 11.850114], [5.805347, 1.675859, 11.850114], [4.35401, 4.189648, 11.850114], [2.902673, 1.675859, 11.850114]]}, "relaxed_by_dft_angstrom": {"symbols": ["Ag", "Ag", "Ag", "Ag", "Ag", "Ag", "Ag", "Ag", "Ag", "Ag", "Ag", "Ag", "Ag", "Ag", "Ag", "Ag", "Ag", "Ag", "Ag", "Ag", "Ag", "Ag", "Ag", "Ag"], "cell": [[5.805347, 0.0, 0.0], [2.902673, 5.027578, 0.0], [0.0, 0.0, 14.220137]], "positions": [[-0.0, -0.0, 0.0], [1.451336, 2.513789, 0.0], [2.902674, -0.0, 0.0], [4.35401, 2.513789, 0.0], [1.451337, 0.837929, 2.370023], [2.902673, 3.351718, 2.370023], [4.35401, 0.837929, 2.370023], [5.805347, 3.351718, 2.370023], [2.902673, 1.675859, 4.740046], [4.35401, 4.189648, 4.740046], [5.805347, 1.675859, 4.740046], [7.256683, 4.189648, 4.740046], [4.35401, 2.513789, 7.110069], [2.902674, -0.0, 7.110069], [1.451336, 2.513789, 7.110069], [-0.0, -0.0, 7.110069], [5.805347, 3.351718, 9.480091], [4.35401, 0.837929, 9.480091], [2.902673, 3.351718, 9.480091], [1.451337, 0.837929, 9.480091], [7.256683, 4.189648, 11.850114], [5.805347, 1.675859, 11.850114], [4.35401, 4.189648, 11.850114], [2.902673, 1.675859, 11.850114]]}}, {"cell": "close-packed stack, pure, with a fault", "dft_version": "0.2.0", "k_mesh": [15, 15, 5], "energy_eV": -182494.53199913597, "stress_GPa": [[0.1084, -0.0008, 0.0215], [-0.0008, 0.1075, -0.0124], [0.0215, -0.0124, -0.2204]], "total_site_moment_bohr_magnetons": 0.0, "start_made_by": "the ideal lattice", "start_angstrom": {"symbols": ["Ag", "Ag", "Ag", "Ag", "Ag", "Ag", "Ag", "Ag", "Ag", "Ag", "Ag", "Ag", "Ag", "Ag", "Ag", "Ag", "Ag", "Ag", "Ag", "Ag", "Ag", "Ag", "Ag", "Ag"], "cell": [[5.805347, -0.0, 0.0], [2.902673, 5.027578, 0.0], [-1.451337, 0.83793, 14.220137]], "positions": [[0.0, 0.0, 0.0], [1.451337, 2.513789, 0.0], [2.902673, -0.0, 0.0], [4.35401, 2.513789, 0.0], [1.451337, 0.83793, 2.370023], [2.902673, 3.351718, 2.370023], [4.35401, 0.83793, 2.370023], [5.805347, 3.351718, 2.370023], [2.902673, 1.675859, 4.740046], [4.35401, 4.189648, 4.740046], [5.805347, 1.675859, 4.740046], [7.256683, 4.189648, 4.740046], [4.35401, 2.513789, 7.110069], [5.805347, 5.027578, 7.110069], [1.451337, 2.513789, 7.110069], [2.902673, 5.027578, 7.110069], [5.805347, 3.351718, 9.480091], [4.35401, 0.83793, 9.480091], [2.902673, 3.351718, 9.480091], [1.451337, 0.83793, 9.480091], [1.451337, 4.189648, 11.850114], [0.0, 1.675859, 11.850114], [4.35401, 4.189648, 11.850114], [2.902673, 1.675859, 11.850114]]}, "relaxed_by_dft_angstrom": {"symbols": ["Ag", "Ag", "Ag", "Ag", "Ag", "Ag", "Ag", "Ag", "Ag", "Ag", "Ag", "Ag", "Ag", "Ag", "Ag", "Ag", "Ag", "Ag", "Ag", "Ag", "Ag", "Ag", "Ag", "Ag"], "cell": [[5.805347, 0.0, 0.0], [2.902673, 5.027578, 0.0], [-1.451337, 0.83793, 14.220137]], "positions": [[-0.00011, 6.3e-05, 0.003446], [1.451227, 2.513852, 0.003446], [2.902564, 6.3e-05, 0.003446], [4.3539, 2.513852, 0.003446], [1.451288, 0.837958, 2.375123], [2.902624, 3.351747, 2.375123], [4.353961, 0.837958, 2.375123], [5.805298, 3.351747, 2.375123], [2.902654, 1.67587, 4.741737], [4.353991, 4.189659, 4.741737], [5.805328, 1.67587, 4.741737], [7.256664, 4.189659, 4.741737], [4.354029, 2.513778, 7.108378], [5.805366, 5.027567, 7.108378], [1.451356, 2.513778, 7.108378], [2.902692, 5.027567, 7.108378], [5.805396, 3.35169, 9.474992], [4.354059, 0.837901, 9.474992], [2.902722, 3.35169, 9.474992], [1.451386, 0.837901, 9.474992], [1.451446, 4.189585, 11.846668], [0.00011, 1.675796, 11.846668], [4.35412, 4.189585, 11.846668], [2.902783, 1.675796, 11.846668]]}}, {"cell": "close-packed stack, one Na, with no fault", "k_mesh": [15, 15, 5], "energy_eV": -176379.15187225092, "stress_GPa": [[0.2168, 0.0, 0.0], [0.0, 0.2168, -0.0], [0.0, -0.0, -0.0809]], "total_site_moment_bohr_magnetons": 0.0, "start_made_by": "the ideal lattice", "start_angstrom": {"symbols": ["Na", "Ag", "Ag", "Ag", "Ag", "Ag", "Ag", "Ag", "Ag", "Ag", "Ag", "Ag", "Ag", "Ag", "Ag", "Ag", "Ag", "Ag", "Ag", "Ag", "Ag", "Ag", "Ag", "Ag"], "cell": [[5.822317, 0.0, -0.0], [2.911159, 5.042275, -0.0], [0.0, 0.0, 14.261706]], "positions": [[0.0, 0.0, 0.0], [1.455579, 2.521137, -0.0], [2.911159, 0.0, -0.0], [4.366738, 2.521137, -0.0], [1.455579, 0.840379, 2.376951], [2.911159, 3.361516, 2.376951], [4.366738, 0.840379, 2.376951], [5.822317, 3.361516, 2.376951], [2.911159, 1.680758, 4.753902], [4.366738, 4.201896, 4.753902], [5.822317, 1.680758, 4.753902], [7.277897, 4.201896, 4.753902], [4.366738, 2.521137, 7.130853], [2.911159, 0.0, 7.130853], [1.455579, 2.521137, 7.130853], [-0.0, 0.0, 7.130853], [5.822317, 3.361516, 9.507804], [4.366738, 0.840379, 9.507804], [2.911159, 3.361516, 9.507804], [1.455579, 0.840379, 9.507804], [7.277897, 4.201896, 11.884755], [5.822317, 1.680758, 11.884755], [4.366738, 4.201896, 11.884755], [2.911159, 1.680758, 11.884755]]}, "relaxed_by_dft_angstrom": {"symbols": ["Na", "Ag", "Ag", "Ag", "Ag", "Ag", "Ag", "Ag", "Ag", "Ag", "Ag", "Ag", "Ag", "Ag", "Ag", "Ag", "Ag", "Ag", "Ag", "Ag", "Ag", "Ag", "Ag", "Ag"], "cell": [[5.822317, 0.0, 0.0], [2.911159, 5.042275, 0.0], [0.0, 0.0, 14.261706]], "positions": [[-0.0, -0.0, 0.0], [1.45558, 2.521137, -0.0], [2.911158, -0.0, 0.0], [4.366738, 2.521137, -0.0], [1.467741, 0.847401, 2.41621], [2.911159, 3.347473, 2.41621], [4.354576, 0.847401, 2.41621], [5.822317, 3.361516, 2.3511], [2.911159, 1.680758, 4.796473], [4.370475, 4.199738, 4.759021], [5.822317, 1.685073, 4.759021], [7.274159, 4.199738, 4.759021], [4.366738, 2.521137, 7.130853], [2.911158, -0.0, 7.130853], [1.45558, 2.521137, 7.130853], [-0.0, -0.0, 7.130853], [5.822317, 3.361516, 9.465233], [4.363001, 0.842537, 9.502685], [2.911159, 3.357201, 9.502685], [1.459317, 0.842537, 9.502685], [7.265735, 4.194874, 11.845496], [5.822317, 1.694802, 11.845496], [4.3789, 4.194874, 11.845496], [2.911159, 1.680758, 11.910606]]}}, {"cell": "close-packed stack, one Na in layer 1 from a fault", "k_mesh": [15, 15, 5], "energy_eV": -176379.13254928557, "stress_GPa": [[0.2062, 0.0006, 0.0202], [0.0006, 0.2069, -0.0117], [0.0202, -0.0117, -0.1914]], "total_site_moment_bohr_magnetons": 0.0, "start_made_by": "the ideal lattice", "start_angstrom": {"symbols": ["Na", "Ag", "Ag", "Ag", "Ag", "Ag", "Ag", "Ag", "Ag", "Ag", "Ag", "Ag", "Ag", "Ag", "Ag", "Ag", "Ag", "Ag", "Ag", "Ag", "Ag", "Ag", "Ag", "Ag"], "cell": [[5.822317, 0.0, -0.0], [2.911159, 5.042275, -0.0], [-1.455579, 0.840379, 14.261706]], "positions": [[0.0, 0.0, 0.0], [1.455579, 2.521137, -0.0], [2.911159, 0.0, -0.0], [4.366738, 2.521137, -0.0], [1.455579, 0.840379, 2.376951], [2.911159, 3.361516, 2.376951], [4.366738, 0.840379, 2.376951], [5.822317, 3.361516, 2.376951], [2.911159, 1.680758, 4.753902], [4.366738, 4.201896, 4.753902], [5.822317, 1.680758, 4.753902], [7.277897, 4.201896, 4.753902], [4.366738, 2.521137, 7.130853], [5.822317, 5.042275, 7.130853], [1.455579, 2.521137, 7.130853], [2.911159, 5.042275, 7.130853], [5.822317, 3.361516, 9.507804], [4.366738, 0.840379, 9.507804], [2.911159, 3.361516, 9.507804], [1.455579, 0.840379, 9.507804], [1.455579, 4.201896, 11.884755], [-0.0, 1.680758, 11.884755], [4.366738, 4.201896, 11.884755], [2.911159, 1.680758, 11.884755]]}, "relaxed_by_dft_angstrom": {"symbols": ["Na", "Ag", "Ag", "Ag", "Ag", "Ag", "Ag", "Ag", "Ag", "Ag", "Ag", "Ag", "Ag", "Ag", "Ag", "Ag", "Ag", "Ag", "Ag", "Ag", "Ag", "Ag", "Ag", "Ag"], "cell": [[5.822317, 0.0, 0.0], [2.911159, 5.042275, 0.0], [-1.455579, 0.840379, 14.261706]], "positions": [[-0.000349, 0.000201, 0.000393], [1.466139, 2.515041, 0.003207], [2.911027, 0.012311, 0.002455], [4.35601, 2.515096, 0.002455], [1.467376, 0.8467, 2.420447], [2.911583, 3.348139, 2.420447], [4.355058, 0.847122, 2.421244], [5.822119, 3.361631, 2.348069], [2.91028, 1.681265, 4.801061], [4.371194, 4.199323, 4.760066], [5.822781, 1.686635, 4.758271], [7.273039, 4.198555, 4.758271], [4.370377, 2.521185, 7.131457], [5.824096, 5.039099, 7.131457], [1.452025, 2.523189, 7.135939], [2.909464, 5.043253, 7.121476], [5.815833, 3.36526, 9.490324], [4.367046, 0.840201, 9.498618], [2.917388, 3.365667, 9.485545], [1.4551, 0.832909, 9.485545], [1.456131, 4.188245, 11.844505], [0.012097, 1.687106, 11.844505], [4.366925, 4.201788, 11.907848], [2.899703, 1.687372, 11.843455]]}}, {"cell": "close-packed stack, one Na in layer 2 from a fault", "k_mesh": [15, 15, 5], "energy_eV": -176379.12185416624, "stress_GPa": [[0.215, 0.0011, 0.0216], [0.0011, 0.2162, -0.0125], [0.0216, -0.0125, -0.2223]], "total_site_moment_bohr_magnetons": 0.0, "start_made_by": "the ideal lattice", "start_angstrom": {"symbols": ["Ag", "Ag", "Ag", "Ag", "Na", "Ag", "Ag", "Ag", "Ag", "Ag", "Ag", "Ag", "Ag", "Ag", "Ag", "Ag", "Ag", "Ag", "Ag", "Ag", "Ag", "Ag", "Ag", "Ag"], "cell": [[5.822317, 0.0, -0.0], [2.911159, 5.042275, -0.0], [-1.455579, 0.840379, 14.261706]], "positions": [[0.0, 0.0, 0.0], [1.455579, 2.521137, -0.0], [2.911159, 0.0, -0.0], [4.366738, 2.521137, -0.0], [1.455579, 0.840379, 2.376951], [2.911159, 3.361516, 2.376951], [4.366738, 0.840379, 2.376951], [5.822317, 3.361516, 2.376951], [2.911159, 1.680758, 4.753902], [4.366738, 4.201896, 4.753902], [5.822317, 1.680758, 4.753902], [7.277897, 4.201896, 4.753902], [4.366738, 2.521137, 7.130853], [5.822317, 5.042275, 7.130853], [1.455579, 2.521137, 7.130853], [2.911159, 5.042275, 7.130853], [5.822317, 3.361516, 9.507804], [4.366738, 0.840379, 9.507804], [2.911159, 3.361516, 9.507804], [1.455579, 0.840379, 9.507804], [1.455579, 4.201896, 11.884755], [-0.0, 1.680758, 11.884755], [4.366738, 4.201896, 11.884755], [2.911159, 1.680758, 11.884755]]}, "relaxed_by_dft_angstrom": {"symbols": ["Ag", "Ag", "Ag", "Ag", "Na", "Ag", "Ag", "Ag", "Ag", "Ag", "Ag", "Ag", "Ag", "Ag", "Ag", "Ag", "Ag", "Ag", "Ag", "Ag", "Ag", "Ag", "Ag", "Ag"], "cell": [[5.822317, 0.0, 0.0], [2.911159, 5.042275, 0.0], [-1.455579, 0.840379, 14.261706]], "positions": [[-0.012913, -0.006768, -0.032688], [1.454984, 2.535705, -0.032688], [2.923626, -0.007198, -0.034257], [4.36681, 2.521096, 0.021844], [1.455872, 0.84021, 2.379246], [2.912086, 3.360981, 2.381351], [4.36676, 0.841264, 2.380905], [5.821562, 3.361055, 2.380905], [2.92366, 1.68733, 4.793818], [4.367298, 4.187783, 4.793818], [5.80993, 1.68791, 4.793085], [7.277661, 4.202032, 4.729538], [4.367418, 2.520745, 7.174095], [5.826074, 5.040106, 7.13687], [1.455219, 2.525491, 7.131984], [2.907209, 5.04041, 7.131984], [5.825902, 3.361584, 9.508256], [4.368471, 0.837241, 9.508256], [2.907152, 3.36383, 9.499878], [1.453711, 0.841457, 9.499088], [1.461563, 4.198441, 11.867682], [0.000159, 1.680666, 11.87915], [4.36117, 4.198795, 11.862469], [2.911059, 1.68713, 11.862469]]}}, {"cell": "close-packed stack, one Na in layer 3 from a fault", "k_mesh": [15, 15, 5], "energy_eV": -176379.11638386993, "stress_GPa": [[0.2161, 0.0007, 0.0199], [0.0007, 0.2169, -0.0115], [0.0199, -0.0115, -0.252]], "total_site_moment_bohr_magnetons": 0.0, "start_made_by": "the ideal lattice", "start_angstrom": {"symbols": ["Ag", "Ag", "Ag", "Ag", "Ag", "Ag", "Ag", "Ag", "Na", "Ag", "Ag", "Ag", "Ag", "Ag", "Ag", "Ag", "Ag", "Ag", "Ag", "Ag", "Ag", "Ag", "Ag", "Ag"], "cell": [[5.822317, 0.0, -0.0], [2.911159, 5.042275, -0.0], [-1.455579, 0.840379, 14.261706]], "positions": [[0.0, 0.0, 0.0], [1.455579, 2.521137, -0.0], [2.911159, 0.0, -0.0], [4.366738, 2.521137, -0.0], [1.455579, 0.840379, 2.376951], [2.911159, 3.361516, 2.376951], [4.366738, 0.840379, 2.376951], [5.822317, 3.361516, 2.376951], [2.911159, 1.680758, 4.753902], [4.366738, 4.201896, 4.753902], [5.822317, 1.680758, 4.753902], [7.277897, 4.201896, 4.753902], [4.366738, 2.521137, 7.130853], [5.822317, 5.042275, 7.130853], [1.455579, 2.521137, 7.130853], [2.911159, 5.042275, 7.130853], [5.822317, 3.361516, 9.507804], [4.366738, 0.840379, 9.507804], [2.911159, 3.361516, 9.507804], [1.455579, 0.840379, 9.507804], [1.455579, 4.201896, 11.884755], [-0.0, 1.680758, 11.884755], [4.366738, 4.201896, 11.884755], [2.911159, 1.680758, 11.884755]]}, "relaxed_by_dft_angstrom": {"symbols": ["Ag", "Ag", "Ag", "Ag", "Ag", "Ag", "Ag", "Ag", "Na", "Ag", "Ag", "Ag", "Ag", "Ag", "Ag", "Ag", "Ag", "Ag", "Ag", "Ag", "Ag", "Ag", "Ag", "Ag"], "cell": [[5.822317, 0.0, 0.0], [2.911159, 5.042275, 0.0], [-1.455579, 0.840379, 14.261706]], "positions": [[-0.000885, 0.000511, -0.042405], [1.45279, 2.522748, -0.001967], [2.911553, -0.003077, -4.9e-05], [4.3696, 2.522334, -4.9e-05], [1.442982, 0.833498, 2.34309], [2.91082, 3.375866, 2.34309], [4.37923, 0.833167, 2.343005], [5.822476, 3.361425, 2.406851], [2.910954, 1.680876, 4.755647], [4.366614, 4.201967, 4.755197], [5.822157, 1.680807, 4.755628], [7.277775, 4.202009, 4.755628], [4.379227, 2.528173, 7.167762], [5.822469, 5.027941, 7.167762], [1.442953, 2.528427, 7.168388], [2.911061, 5.042331, 7.103773], [5.821098, 3.36222, 9.548572], [4.370397, 0.838266, 9.507948], [2.911791, 3.366568, 9.50653], [1.45152, 0.837305, 9.50653], [1.459708, 4.199182, 11.881362], [0.004414, 1.678539, 11.881362], [4.363832, 4.203573, 11.890471], [2.907906, 1.682636, 11.872933]]}}], "run_times": ["r²SCAN equation of state in the DFT code (1 atoms): 14 s on 16 vCPUs (Intel Xeon).", "vibrations with the learned potential PET-OMat (108 atoms): 63 s on 16 vCPUs (Intel Xeon).", "search for sites, and vibrations, with the learned potential PET-OMat (108 atoms): 91 s on 16 vCPUs (AMD EPYC).", "r²SCAN relaxation, 4 runs (24 to 108 atoms): 33 to 143 s each on 16 vCPUs (AMD EPYC).", "r²SCAN relaxation, 4 runs (24 atoms): 87 to 461 s each on 60 vCPUs (AMD EPYC).", "search for states of lower symmetry with the learned potential PET-OMat (24 atoms): 17 s on 16 vCPUs (AMD EPYC)."]}